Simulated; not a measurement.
{"formula": "Ba8AgAu2N", "space_group": "Cmmm", "property": "orbital make-up of the electronic states", "method": {"name": "r²SCAN, with Löwdin's projections of the states", "program": "our DFT code", "known_error": "In our tests on 61 crystals, our DFT code and VASP agreed within 0.05 eV on a centre and 1 point on a share nine times in ten, but another choice of orbitals often changes a share by 10 to 60% of itself, and typically moves a centre by 0.1 eV, or by 0.3 for an early metal's d and 0.7 for a metal's p."}, "notes": ["Our DFT code projects the states on free atoms' orbitals, made orthogonal by Löwdin's method, and our own script averages over energy, so counts and shares are approximate.", "A shell's centre is the mean energy of the middle 80% of its filled states, over all its element's atoms, and its marks are the means around their 10% and 90% points. Its count includes its share of the bonds, so a formally empty shell has one too.", "What a shell has below the lowest energy that is counted, as in the 2s bands of N, O and F, is left out, so its count can be short.", "Energies are from the Fermi level, and states are counted down to −12 eV, or −17 for Ba 5p. A shell may have gaps between its marks, so its centre is a mean and needn't be a level. Weight in a distant band can pull a mark far out, and the centre too.", "Densities of states are of both spins, and are converged to about 5%, except beside narrow peaks and in dips. Those at the Fermi level are averaged over about 0.1 eV, so beside a steep edge they take in its tail.", "The rest of the states lies in shells that aren't named, such as most elements' outer s, or in no orbital, as between the atoms. Most metals' empty p shells aren't projected on, so their neighbours' counts and shares take in part of that weight.", "The empty d shell of Ba is projected on for the shares, and not for the counts.", "The d shell of Ba is wide enough to take in part of the neighbours' states, so its weight at the Fermi level can be too high.", "These states are calculated without spin–orbit coupling, which would split Au 5d and Ba 5p."], "values": {"filled_shells": {"Ba 5p": {"electrons_per_atom": 6.0, "centre_eV": -14.46, "lower_mark_eV": -14.8, "upper_mark_eV": -14.1}, "Ag 4d": {"electrons_per_atom": 9.9, "centre_eV": -5.17, "lower_mark_eV": -5.3, "upper_mark_eV": -5.1}, "Au 5d": {"electrons_per_atom": 9.8, "centre_eV": -4.76, "lower_mark_eV": -4.8, "upper_mark_eV": -4.7}, "N 2p": {"electrons_per_atom": 4.8, "centre_eV": -1.96, "lower_mark_eV": -2.1, "upper_mark_eV": -1.4}}, "states_at_the_fermi_level_per_eV_per_atom": 0.87, "mean_states_per_eV_per_atom_in_ranges_from_the_fermi_level": {"−1.5 to 0 eV": 0.55, "−0.3 to 0 eV": 0.62, "0 to 0.3 eV": 0.82, "0 to 1.5 eV": 1.31}, "shares_at_the_fermi_level_percent": {"Ba 5d": 70, "N 2p": 2, "Au 5d": 1, "the rest": 28}, "states_at_the_fermi_level_per_eV_per_atom_of_its_element": {"Ba 5d": 0.91, "Ag 4d": 0.024, "Au 5d": 0.027, "N 2p": 0.19}}, "structure": {"cell": {"a": 10.511, "b": 10.832, "c": 9.398}, "sites": [["Ba", "4i", 0, 0.3075, 0], ["Ba", "4j", 0, 0.2649, 0.5], ["Ba", "8o", 0.1874, 0, 0.2879], ["Ag", "2a", 0, 0, 0], ["Au", "4l", 0, 0.5, 0.2696], ["N", "2d", 0, 0, 0.5]], "relaxed_in": "r²SCAN", "starting_structure": "a calculated one from the Alexandria database"}, "ground_state": {"method": "r²SCAN", "program": "our DFT code", "energy_above_hull_meV_per_atom": 59, "magnetic_order": "none"}, "notes_on_the_results": {"notes": ["Within 1.5 eV of the Fermi level the density of states, per eV and atom and averaged over about 0.1 eV, is highest (1.85) at +0.65 eV. Unaveraged, it is under 0.002, as in a gap or a very light band, from about −1.67 to −1.37 eV.", "The remaining notes are on the crystal's structure and ground state.", "The crystal's relaxation began in space group P2/m with 12 atoms in the primitive cell, and ended within 0.03 Å of the higher symmetry of space group Cmmm."]}, "run_times": {"this_property": ["Our DFT code, r²SCAN single point with density of states, 2 runs (12 atoms, 100 k-points, 567-point k-mesh for the density of states): 60 to 63 s each on 16 vCPUs (AMD EPYC).", "Of these, the runs added for the analysis of the shells (methods run: r²SCAN) used 17 vCPU-minutes.", "Of these, the runs added for the analysis of the Fermi level (methods run: r²SCAN) used 16 vCPU-minutes.", "A calculation may also rest on runs that weren't added for it."]}}